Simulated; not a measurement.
{"formula": "MgFeCo2C", "space_group": "C2/m", "property": "altermagnetism and spin splitting", "method": {"name": "r²SCAN", "program": "dft", "known_error": "Its classing of a given order agreed with a second analysis for all 137 antiferromagnets in our tests, so it is as sure as the calculated order and structure."}, "notes": ["The remaining notes are on the crystal's structure and ground state.", "r²SCAN puts the magnetic metals Cr, Fe and Co too low in energy beside many of their compounds, so one that has been made can seem unstable, most of all where that element is among its competing phases.", "r²SCAN can give a metal moments that are too large, or that the real one lacks, and can choose the wrong order."], "structure": {"cell": {"a": 5.4, "b": 5.48, "c": 3.832, "beta": 93.09}, "sites": [["Mg", "2a", 0, 0, 0], ["Fe", "2b", 0, 0.5, 0], ["Co", "4f", 0.25, 0.25, 0.5], ["C", "2d", 0, 0.5, 0.5]], "relaxed_in": "r²SCAN", "starting_structure": "a calculated one from the Alexandria database"}, "values": {"is_altermagnet": false, "largest_spin_moment_within_a_sphere_μB": 2.13}, "ground_state": {"method": "r²SCAN", "program": "dft", "energy_above_hull_meV_per_atom": 164, "magnetic_order": "antiferromagnetic"}, "notes_on_the_results": {"notes": ["In the calculated order, spins are parallel out to 2.66 Å, and opposed in all of the Co–Co pairs at 2.70 Å and in none at 2.74 Å. The real crystal's pattern can be another.", "It isn't an altermagnet, since a translation takes one spin's atoms to the other's, which makes the two spins' bands the same at every k-point. None of the orders that were searched is one.", "The remaining notes are on the crystal's structure and ground state.", "The crystal's relaxation began in space group P4/mmm with 5 atoms in the primitive cell, and didn't keep that symmetry."]}}